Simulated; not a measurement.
{"series": "on α-cristobalite SiO₂(101) with 4.9 single silanols per nm²: first MgL₂ binds at O–H and loses L as HL; and in this step O₃ adds across a C–C bond of the grafted group's L", "what_changes": "the ligand L", "about": "These values are gathered from the members' own records, and the series may have further members that aren't given here. A pair of members is compared in the methods that have both. The methods disagree on it if two put it in opposite orders, each by more than any stated margin, and it's otherwise too close to tell if one is within that margin. Signs are counted likewise. A percentage is null where the mean size is within the margin. Agreement between methods doesn't show that they're right.", "quantities": [{"quantity": "the adsorption energy, in eV", "methods_and_checks": [{"for": ["Cp"], "about": "Plane-wave PAW DFT on slabs in the DFT code, with no zero-point terms. A learned potential proposed the structures, r²SCAN+rVV10 converged them, and any other method is a single point on those. This sort of step hasn't been checked against measurements. Where 17 of our saddles' energies from the gas were set against experiments, mostly for small molecules on silicon and metals, r²SCAN+rVV10 was off by 0.38 eV on average (70% of their mean size), and too low in 16. On the same structures the error was 0.30 eV (55%) in rev-vdW-DF2, 0.28 eV (51%) in RPBE. RPBE has no dispersion term, so can put a state that dispersion binds, as it does a large adsorbed molecule, far too high. The methods' agreement is therefore also counted without it. A value “on a cluster” is a hybrid's on the slab, corrected to the named method on a cluster that is cut from it, and so isn't independent of that hybrid's."}, {"for": ["EtCp"], "about": "Plane-wave PAW DFT on slabs in the DFT code, with no zero-point terms. A learned potential proposed the structures, r²SCAN+rVV10 converged them, and any other method is a single point on those. This sort of step hasn't been checked against measurements. Where 17 of our saddles' energies from the gas were set against experiments, mostly for small molecules on silicon and metals, r²SCAN+rVV10 was off by 0.38 eV on average (70% of their mean size), and too low in 16. On the same structures the error was 0.30 eV (55%) in rev-vdW-DF2, 0.28 eV (51%) in RPBE. RPBE has no dispersion term, so can put a state that dispersion binds, as it does a large adsorbed molecule, far too high. The methods' agreement is therefore also counted without it."}], "members": [{"member": "Cp", "note": "Its own record lists a doubt. Its path starts with a bond already parted, so its barrier may be only a later part's.", "r²SCAN+rVV10": -0.29, "HSE06-D3(BJ)": -0.1, "rev-vdW-DF2": -0.27, "RPBE": 0.01}, {"member": "EtCp", "note": "Its own record lists a doubt.", "r²SCAN+rVV10": -0.57, "HSE06-D3(BJ)": -0.25, "rev-vdW-DF2": -0.57, "RPBE": -0.06}], "agreement": {"margin": 0.03, "all methods but RPBE": {"on_each_member's_sign": {"agree": 2, "disagree": 0}, "on_each_pair's_order": {"agree": 1, "disagree": 0}}, "all methods": {"on_each_member's_sign": {"agree": 1, "disagree": 0, "too_close_to_tell": 1}, "on_each_pair's_order": {"agree": 1, "disagree": 0}}, "HSE06-D3(BJ) against r²SCAN+rVV10": {"on_each_member's_sign": {"agree": 2, "disagree": 0}, "on_each_pair's_order": {"agree": 1, "disagree": 0}, "mean_difference": 0.255, "mean_absolute_difference_as_percent_of_the_mean_size": 59.3, "mean_absolute_difference_in_changes_between_members_as_percent_of_their_mean_size": 46.4}, "rev-vdW-DF2 against r²SCAN+rVV10": {"on_each_member's_sign": {"agree": 2, "disagree": 0}, "on_each_pair's_order": {"agree": 1, "disagree": 0}, "mean_difference": 0.01, "mean_absolute_difference_as_percent_of_the_mean_size": 2.3, "mean_absolute_difference_in_changes_between_members_as_percent_of_their_mean_size": 7.1}, "RPBE against r²SCAN+rVV10": {"on_each_member's_sign": {"agree": 1, "disagree": 0, "too_close_to_tell": 1}, "on_each_pair's_order": {"agree": 1, "disagree": 0}, "mean_difference": 0.405, "mean_absolute_difference_as_percent_of_the_mean_size": 94.2, "mean_absolute_difference_in_changes_between_members_as_percent_of_their_mean_size": 75.0}}}, {"quantity": "the reaction energy, in eV", "methods_and_checks": [{"for": ["Cp"], "about": "Plane-wave PAW DFT on slabs in the DFT code, with no zero-point terms. A learned potential proposed the structures, r²SCAN+rVV10 converged them, and any other method is a single point on those. This sort of step hasn't been checked against measurements. Where 17 of our saddles' energies from the gas were set against experiments, mostly for small molecules on silicon and metals, r²SCAN+rVV10 was off by 0.38 eV on average (70% of their mean size), and too low in 16. On the same structures the error was 0.30 eV (55%) in rev-vdW-DF2, 0.28 eV (51%) in RPBE. RPBE has no dispersion term, so can put a state that dispersion binds, as it does a large adsorbed molecule, far too high. The methods' agreement is therefore also counted without it. A value “on a cluster” is a hybrid's on the slab, corrected to the named method on a cluster that is cut from it, and so isn't independent of that hybrid's."}, {"for": ["EtCp"], "about": "Plane-wave PAW DFT on slabs in the DFT code, with no zero-point terms. A learned potential proposed the structures, r²SCAN+rVV10 converged them, and any other method is a single point on those. This sort of step hasn't been checked against measurements. Where 17 of our saddles' energies from the gas were set against experiments, mostly for small molecules on silicon and metals, r²SCAN+rVV10 was off by 0.38 eV on average (70% of their mean size), and too low in 16. On the same structures the error was 0.30 eV (55%) in rev-vdW-DF2, 0.28 eV (51%) in RPBE. RPBE has no dispersion term, so can put a state that dispersion binds, as it does a large adsorbed molecule, far too high. The methods' agreement is therefore also counted without it."}], "members": [{"member": "Cp", "note": "Its own record lists a doubt. Its path starts with a bond already parted, so its barrier may be only a later part's.", "r²SCAN+rVV10": -1.81, "HSE06-D3(BJ)": -1.74, "rev-vdW-DF2": -1.62, "RPBE": -0.83}, {"member": "EtCp", "note": "Its own record lists a doubt.", "r²SCAN+rVV10": -1.31, "HSE06-D3(BJ)": -1.34, "rev-vdW-DF2": -1.15, "RPBE": -0.38}], "agreement": {"margin": 0.03, "all methods but RPBE": {"on_each_member's_sign": {"agree": 2, "disagree": 0}, "on_each_pair's_order": {"agree": 1, "disagree": 0}}, "all methods": {"on_each_member's_sign": {"agree": 2, "disagree": 0}, "on_each_pair's_order": {"agree": 1, "disagree": 0}}, "HSE06-D3(BJ) against r²SCAN+rVV10": {"on_each_member's_sign": {"agree": 2, "disagree": 0}, "on_each_pair's_order": {"agree": 1, "disagree": 0}, "mean_difference": 0.02, "mean_absolute_difference_as_percent_of_the_mean_size": 3.2, "mean_absolute_difference_in_changes_between_members_as_percent_of_their_mean_size": 20.0}, "rev-vdW-DF2 against r²SCAN+rVV10": {"on_each_member's_sign": {"agree": 2, "disagree": 0}, "on_each_pair's_order": {"agree": 1, "disagree": 0}, "mean_difference": 0.175, "mean_absolute_difference_as_percent_of_the_mean_size": 11.2, "mean_absolute_difference_in_changes_between_members_as_percent_of_their_mean_size": 6.0}, "RPBE against r²SCAN+rVV10": {"on_each_member's_sign": {"agree": 2, "disagree": 0}, "on_each_pair's_order": {"agree": 1, "disagree": 0}, "mean_difference": 0.955, "mean_absolute_difference_as_percent_of_the_mean_size": 61.2, "mean_absolute_difference_in_changes_between_members_as_percent_of_their_mean_size": 10.0}}}]}